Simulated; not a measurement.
{"series": "5 layers of WSe₂", "what_changes": "the stacking", "about": "These values are gathered from the members' own records, and the series may have further members that aren't given here. A pair of members is compared in the methods that have both. The methods disagree on it if two put it in opposite orders, each by more than any stated margin, and it's otherwise too close to tell if one is within that margin. Signs are counted likewise. A percentage is null where the mean size is within the margin. Agreement between methods doesn't show that they're right.", "quantities": [{"quantity": "the potential's step, in mV", "methods_and_checks": ["Plane-wave PAW DFT in VASP, for free-standing layers with static nuclei, each in its method's own structure. Any values in HSE06 or the RPA are instead single points on the r²SCAN+rVV10 structures. Each layer's type of structure is assumed, and it may never have been made in that form. A stacking's letters are its planes' sites from the bottom, with capitals for the anions and a space between layers. A step is the electrostatic potential in the vacuum above less that below. r²SCAN+rVV10's steps are 10% off measured ones in bilayers and 20% in thicker stacks, for BN and dichalcogenides. It puts MoS₂'s above those of WS₂, MoSe₂ and WSe₂, where the one study of all four puts it lowest. Binding energies and gaps weren't checked against measurements. "], "members": [{"member": "AbA BaB AbA BaB AbA", "r²SCAN+rVV10": 0.0, "LDA": 0.0, "HSE06-D3(BJ)": -0.1}, {"member": "AbA BaB AcA BaB AbA", "r²SCAN+rVV10": 0.0, "LDA": 0.0, "HSE06-D3(BJ)": -0.1}, {"member": "AbA BaB AcA CaC AcA", "r²SCAN+rVV10": -48.5, "LDA": -65.2, "HSE06-D3(BJ)": -45.7}, {"member": "AbA BaB AcA CbC BcB", "r²SCAN+rVV10": -96.9, "LDA": -130.7, "HSE06-D3(BJ)": -91.3}, {"member": "AbA BaB CbC BaB AbA", "r²SCAN+rVV10": 0.0, "LDA": 0.0, "HSE06-D3(BJ)": -0.1}, {"member": "AbA BaB CbC BcB CbC", "r²SCAN+rVV10": 48.4, "LDA": 65.1, "HSE06-D3(BJ)": 45.5}, {"member": "AbA BcB AbA BaB AbA", "r²SCAN+rVV10": 0.7, "LDA": -1.1, "HSE06-D3(BJ)": 0.6}, {"member": "AbA BcB AbA BaB AcA", "r²SCAN+rVV10": -47.2, "LDA": -67.5, "HSE06-D3(BJ)": -44.4}, {"member": "AbA BcB AbA BaB CbC", "r²SCAN+rVV10": 48.6, "LDA": 65.4, "HSE06-D3(BJ)": 45.7}, {"member": "AbA BcB AbA BcB AbA", "r²SCAN+rVV10": 0.0, "LDA": 0.0, "HSE06-D3(BJ)": 0.0}, {"member": "AbA BcB AbA BcB CaC", "r²SCAN+rVV10": -96.4, "LDA": -133.3, "HSE06-D3(BJ)": -90.7}, {"member": "AbA BcB AbA BcB CbC", "r²SCAN+rVV10": -48.2, "LDA": -66.4, "HSE06-D3(BJ)": -45.4}, {"member": "AbA BcB AbA CaC AbA", "r²SCAN+rVV10": 1.5, "LDA": -1.9, "HSE06-D3(BJ)": 1.6}, {"member": "AbA BcB AbA CaC AcA", "r²SCAN+rVV10": 49.5, "LDA": 64.6, "HSE06-D3(BJ)": 46.6}, {"member": "AbA BcB CaC AbA BaB", "r²SCAN+rVV10": -145.7, "LDA": -197.6, "HSE06-D3(BJ)": -137.3}, {"member": "AbA BcB CaC AbA BcB", "r²SCAN+rVV10": -194.0, "LDA": -264.6, "HSE06-D3(BJ)": -182.6}, {"member": "AbA BcB CaC AbA CaC", "r²SCAN+rVV10": -97.9, "LDA": -131.5, "HSE06-D3(BJ)": -92.3}, {"member": "AbA BcB CaC AcA BaB", "r²SCAN+rVV10": -48.9, "LDA": -65.6, "HSE06-D3(BJ)": -46.1}, {"member": "AbA BcB CaC AcA CaC", "r²SCAN+rVV10": -96.4, "LDA": -131.8, "HSE06-D3(BJ)": -91.0}, {"member": "AbA BcB CaC AcA CbC", "r²SCAN+rVV10": -144.8, "LDA": -198.4, "HSE06-D3(BJ)": -136.3}, {"member": "AbA BcB CaC BcB AbA", "r²SCAN+rVV10": 0.0, "LDA": 0.0, "HSE06-D3(BJ)": 0.0}, {"member": "AbA BcB CaC BcB CaC", "r²SCAN+rVV10": -96.6, "LDA": -133.4, "HSE06-D3(BJ)": -91.0}, {"member": "AbA BcB CaC BcB CbC", "r²SCAN+rVV10": -48.0, "LDA": -66.7, "HSE06-D3(BJ)": -45.3}, {"member": "AbA BcB CbC AcA CaC", "r²SCAN+rVV10": 0.6, "LDA": -1.1, "HSE06-D3(BJ)": 0.6}, {"member": "AbA BcB CbC AcA CbC", "r²SCAN+rVV10": -47.2, "LDA": -67.5, "HSE06-D3(BJ)": -44.3}, {"member": "AbA BcB CbC BaB AbA", "r²SCAN+rVV10": -96.3, "LDA": -131.6, "HSE06-D3(BJ)": -90.8}, {"member": "AbA BcB CbC BaB AcA", "r²SCAN+rVV10": -144.5, "LDA": -198.4, "HSE06-D3(BJ)": -135.9}, {"member": "AbA BcB CbC BcB AbA", "r²SCAN+rVV10": 0.0, "LDA": 0.0, "HSE06-D3(BJ)": -0.1}, {"member": "AbA BcB CbC BcB CaC", "r²SCAN+rVV10": -95.6, "LDA": -132.6, "HSE06-D3(BJ)": -89.9}, {"member": "AbA BcB CbC BcB CbC", "r²SCAN+rVV10": -47.6, "LDA": -66.2, "HSE06-D3(BJ)": -44.9}, {"member": "AbA CaC AbA BaB AbA", "r²SCAN+rVV10": -0.7, "LDA": 1.0, "HSE06-D3(BJ)": -0.9}, {"member": "AbA CaC AbA BaB AcA", "r²SCAN+rVV10": -48.6, "LDA": -65.4, "HSE06-D3(BJ)": -45.9}, {"member": "AbA CaC AbA BcB CaC", "r²SCAN+rVV10": -98.3, "LDA": -131.4, "HSE06-D3(BJ)": -92.7}, {"member": "AbA CaC AbA BcB CbC", "r²SCAN+rVV10": -49.4, "LDA": -64.5, "HSE06-D3(BJ)": -46.7}, {"member": "AbA CaC AbA CaC AbA", "r²SCAN+rVV10": 0.0, "LDA": 0.0, "HSE06-D3(BJ)": 0.0}, {"member": "AbA CaC AbA CaC AcA", "r²SCAN+rVV10": 48.0, "LDA": 66.4, "HSE06-D3(BJ)": 45.0}, {"member": "AbA CaC AcA BaB AbA", "r²SCAN+rVV10": 96.5, "LDA": 131.5, "HSE06-D3(BJ)": 90.6}, {"member": "AbA CaC AcA CaC AbA", "r²SCAN+rVV10": 0.0, "LDA": 0.0, "HSE06-D3(BJ)": 0.0}, {"member": "AbA CaC AcA CaC AcA", "r²SCAN+rVV10": 47.8, "LDA": 66.2, "HSE06-D3(BJ)": 44.9}, {"member": "AbA CaC AcA CbC BcB", "r²SCAN+rVV10": -0.7, "LDA": 1.1, "HSE06-D3(BJ)": -0.9}, {"member": "AbA CaC BcB AbA BaB", "r²SCAN+rVV10": 145.3, "LDA": 197.4, "HSE06-D3(BJ)": 136.8}, {"member": "AbA CaC BcB CaC AbA", "r²SCAN+rVV10": 0.0, "LDA": 0.0, "HSE06-D3(BJ)": 0.0}, {"member": "AbA CaC BcB CaC AcA", "r²SCAN+rVV10": 48.0, "LDA": 66.6, "HSE06-D3(BJ)": 45.1}, {"member": "AbA CaC BcB CbC BaB", "r²SCAN+rVV10": 48.9, "LDA": 65.5, "HSE06-D3(BJ)": 46.1}, {"member": "AbA CaC BcB CbC BcB", "r²SCAN+rVV10": 96.5, "LDA": 131.6, "HSE06-D3(BJ)": 90.6}], "agreement": {"margin": 2.0, "all methods": {"on_each_member's_sign": {"agree": 31, "disagree": 0, "too_close_to_tell": 14}, "on_each_pair's_order": {"agree": 810, "disagree": 4, "too_close_to_tell": 176}}, "LDA against r²SCAN+rVV10": {"on_each_member's_sign": {"agree": 31, "disagree": 0, "too_close_to_tell": 14}, "on_each_pair's_order": {"agree": 810, "disagree": 4, "too_close_to_tell": 176}, "mean_difference": -9.64, "mean_absolute_difference_as_percent_of_the_mean_size": 36.8, "mean_absolute_difference_in_changes_between_members_as_percent_of_their_mean_size": 36.6}, "HSE06-D3(BJ) against r²SCAN+rVV10": {"on_each_member's_sign": {"agree": 31, "disagree": 0, "too_close_to_tell": 14}, "on_each_pair's_order": {"agree": 816, "disagree": 0, "too_close_to_tell": 174}, "mean_difference": 1.45, "mean_absolute_difference_as_percent_of_the_mean_size": 5.9, "mean_absolute_difference_in_changes_between_members_as_percent_of_their_mean_size": 5.9}}}, {"quantity": "the binding energy per interface, in meV/Å²"}, {"quantity": "the gap, in eV", "methods_and_checks": ["Plane-wave PAW DFT in VASP, for free-standing layers with static nuclei, each in its method's own structure. Any values in HSE06 or the RPA are instead single points on the r²SCAN+rVV10 structures. Each layer's type of structure is assumed, and it may never have been made in that form. A stacking's letters are its planes' sites from the bottom, with capitals for the anions and a space between layers. A step is the electrostatic potential in the vacuum above less that below. r²SCAN+rVV10's steps are 10% off measured ones in bilayers and 20% in thicker stacks, for BN and dichalcogenides. It puts MoS₂'s above those of WS₂, MoSe₂ and WSe₂, where the one study of all four puts it lowest. Binding energies and gaps weren't checked against measurements. "], "members": [{"member": "AbA BaB AbA BaB AbA", "r²SCAN+rVV10": 1.217, "LDA": 0.938, "HSE06": 1.607}, {"member": "AbA BaB AcA BaB AbA", "r²SCAN+rVV10": 1.235, "LDA": 0.958, "HSE06": 1.628}, {"member": "AbA BaB AcA CaC AcA", "r²SCAN+rVV10": 1.223, "LDA": 0.942, "HSE06": 1.616}, {"member": "AbA BaB AcA CbC BcB", "r²SCAN+rVV10": 1.216, "LDA": 0.925, "HSE06": 1.612}, {"member": "AbA BaB CbC BaB AbA", "r²SCAN+rVV10": 1.241, "LDA": 0.967, "HSE06": 1.634}, {"member": "AbA BaB CbC BcB CbC", "r²SCAN+rVV10": 1.22, "LDA": 0.937, "HSE06": 1.612}, {"member": "AbA BcB AbA BaB AbA", "r²SCAN+rVV10": 1.224, "LDA": 0.946, "HSE06": 1.617}, {"member": "AbA BcB AbA BaB AcA", "r²SCAN+rVV10": 1.235, "LDA": 0.96, "HSE06": 1.629}, {"member": "AbA BcB AbA BaB CbC", "r²SCAN+rVV10": 1.233, "LDA": 0.953, "HSE06": 1.626}, {"member": "AbA BcB AbA BcB AbA", "r²SCAN+rVV10": 1.252, "LDA": 0.983, "HSE06": 1.644}, {"member": "AbA BcB AbA BcB CaC", "r²SCAN+rVV10": 1.25, "LDA": 0.977, "HSE06": 1.643}, {"member": "AbA BcB AbA BcB CbC", "r²SCAN+rVV10": 1.247, "LDA": 0.975, "HSE06": 1.64}, {"member": "AbA BcB AbA CaC AbA", "r²SCAN+rVV10": 1.239, "LDA": 0.96, "HSE06": 1.633}, {"member": "AbA BcB AbA CaC AcA", "r²SCAN+rVV10": 1.22, "LDA": 0.933, "HSE06": 1.616}, {"member": "AbA BcB CaC AbA BaB", "r²SCAN+rVV10": 1.224, "LDA": 0.934, "HSE06": 1.621}, {"member": "AbA BcB CaC AbA BcB", "r²SCAN+rVV10": 1.218, "LDA": 0.924, "HSE06": 1.616}, {"member": "AbA BcB CaC AbA CaC", "r²SCAN+rVV10": 1.229, "LDA": 0.942, "HSE06": 1.625}, {"member": "AbA BcB CaC AcA BaB", "r²SCAN+rVV10": 1.235, "LDA": 0.956, "HSE06": 1.629}, {"member": "AbA BcB CaC AcA CaC", "r²SCAN+rVV10": 1.23, "LDA": 0.95, "HSE06": 1.623}, {"member": "AbA BcB CaC AcA CbC", "r²SCAN+rVV10": 1.232, "LDA": 0.949, "HSE06": 1.626}, {"member": "AbA BcB CaC BcB AbA", "r²SCAN+rVV10": 1.247, "LDA": 0.971, "HSE06": 1.64}, {"member": "AbA BcB CaC BcB CaC", "r²SCAN+rVV10": 1.248, "LDA": 0.975, "HSE06": 1.64}, {"member": "AbA BcB CaC BcB CbC", "r²SCAN+rVV10": 1.241, "LDA": 0.964, "HSE06": 1.635}, {"member": "AbA BcB CbC AcA CaC", "r²SCAN+rVV10": 1.229, "LDA": 0.949, "HSE06": 1.621}, {"member": "AbA BcB CbC AcA CbC", "r²SCAN+rVV10": 1.241, "LDA": 0.965, "HSE06": 1.634}, {"member": "AbA BcB CbC BaB AbA", "r²SCAN+rVV10": 1.227, "LDA": 0.945, "HSE06": 1.62}, {"member": "AbA BcB CbC BaB AcA", "r²SCAN+rVV10": 1.224, "LDA": 0.938, "HSE06": 1.619}, {"member": "AbA BcB CbC BcB AbA", "r²SCAN+rVV10": 1.229, "LDA": 0.952, "HSE06": 1.621}, {"member": "AbA BcB CbC BcB CaC", "r²SCAN+rVV10": 1.227, "LDA": 0.95, "HSE06": 1.619}, {"member": "AbA BcB CbC BcB CbC", "r²SCAN+rVV10": 1.223, "LDA": 0.945, "HSE06": 1.614}, {"member": "AbA CaC AbA BaB AbA", "r²SCAN+rVV10": 1.233, "LDA": 0.957, "HSE06": 1.625}, {"member": "AbA CaC AbA BaB AcA", "r²SCAN+rVV10": 1.237, "LDA": 0.961, "HSE06": 1.63}, {"member": "AbA CaC AbA BcB CaC", "r²SCAN+rVV10": 1.229, "LDA": 0.943, "HSE06": 1.624}, {"member": "AbA CaC AbA BcB CbC", "r²SCAN+rVV10": 1.234, "LDA": 0.951, "HSE06": 1.63}, {"member": "AbA CaC AbA CaC AbA", "r²SCAN+rVV10": 1.252, "LDA": 0.983, "HSE06": 1.644}, {"member": "AbA CaC AbA CaC AcA", "r²SCAN+rVV10": 1.241, "LDA": 0.967, "HSE06": 1.635}, {"member": "AbA CaC AcA BaB AbA", "r²SCAN+rVV10": 1.224, "LDA": 0.941, "HSE06": 1.617}, {"member": "AbA CaC AcA CaC AbA", "r²SCAN+rVV10": 1.225, "LDA": 0.951, "HSE06": 1.617}, {"member": "AbA CaC AcA CaC AcA", "r²SCAN+rVV10": 1.22, "LDA": 0.943, "HSE06": 1.611}, {"member": "AbA CaC AcA CbC BcB", "r²SCAN+rVV10": 1.23, "LDA": 0.952, "HSE06": 1.623}, {"member": "AbA CaC BcB AbA BaB", "r²SCAN+rVV10": 1.21, "LDA": 0.914, "HSE06": 1.608}, {"member": "AbA CaC BcB CaC AbA", "r²SCAN+rVV10": 1.249, "LDA": 0.977, "HSE06": 1.641}, {"member": "AbA CaC BcB CaC AcA", "r²SCAN+rVV10": 1.245, "LDA": 0.97, "HSE06": 1.638}, {"member": "AbA CaC BcB CbC BaB", "r²SCAN+rVV10": 1.228, "LDA": 0.948, "HSE06": 1.622}, {"member": "AbA CaC BcB CbC BcB", "r²SCAN+rVV10": 1.216, "LDA": 0.931, "HSE06": 1.61}], "agreement": {"margin": 0.01, "all methods": {"on_each_member's_sign": {"agree": 45, "disagree": 0}, "on_each_pair's_order": {"agree": 140, "disagree": 269, "too_close_to_tell": 581}}, "LDA against r²SCAN+rVV10": {"on_each_member's_sign": {"agree": 45, "disagree": 0}, "on_each_pair's_order": {"agree": 501, "disagree": 0, "too_close_to_tell": 489}, "mean_difference": -0.279, "mean_absolute_difference_as_percent_of_the_mean_size": 22.7, "mean_absolute_difference_in_changes_between_members_as_percent_of_their_mean_size": 54.7}, "HSE06 against r²SCAN+rVV10": {"on_each_member's_sign": {"agree": 45, "disagree": 0}, "on_each_pair's_order": {"agree": 462, "disagree": 0, "too_close_to_tell": 528}, "mean_difference": 0.393, "mean_absolute_difference_as_percent_of_the_mean_size": 31.9, "mean_absolute_difference_in_changes_between_members_as_percent_of_their_mean_size": 15.1}}}]}